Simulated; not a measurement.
{"formula": "Sr2PdGa3Ge4", "space_group": "P-4m2", "property": "Bader charges", "method": {"name": "r²SCAN, with Bader's analysis of the density", "program": "our DFT code", "known_error": "In our tests on over 100 crystals, our DFT code's and VASP's mean charges of an element differed by 0.01 e in the median, and by about 0.3 e at most, in perchlorates, where our DFT code's match a calculation with all the electrons."}, "notes": ["Sites are numbered by element in the order of the structure's list, and are given only where an element's atoms differ by 0.05 e or more.", "A Bader charge is not an oxidation state: in a salt it's usually smaller, and in an alloy it also counts how the atoms share the space.", "Our own script averages the atoms' charges, and gives any maximum of the density on a bond between two like atoms of a non-metal or metalloid to those atoms.", "Electrons between the atoms, as in an electride, count as an atom's unless the density has a maximum there."], "structure": {"cell": {"a": 4.522, "c": 10.273}, "sites": [["Sr", "2g", 0, 0.5, 0.2455], ["Pd", "1a", 0, 0, 0], ["Ga", "1b", 0.5, 0.5, 0], ["Ga", "2g", 0, 0.5, 0.627], ["Ge", "1c", 0.5, 0.5, 0.5], ["Ge", "1d", 0, 0, 0.5], ["Ge", "2g", 0, 0.5, 0.8725]], "relaxed_in": "r²SCAN", "starting_structure": "a calculated one from the Alexandria database"}, "values": {"mean_charges_e": {"Sr": 1.4, "Pd": -0.68, "Ga": 0.01, "Ge": -0.54}, "charges_of_unlike_sites_e": {"Ga1": 0.1, "Ga2": -0.04}, "mean_basin_volumes_Å3": {"Sr": 19.2, "Pd": 22.4, "Ga": 18.9, "Ge": 23.1}}, "ground_state": {"method": "r²SCAN", "program": "our DFT code", "energy_above_hull_meV_per_atom": 82, "magnetic_order": "none"}, "run_times": {"this_property": ["Our DFT code, r²SCAN single point with Bader charges (10 atoms, 432 k-points): 36 s on 4 vCPUs (AMD EPYC)."]}}